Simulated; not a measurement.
{"material": "amorphous Zr₀.₆Zn₀.₄O₁.₆ on Si", "family": "amorphous insulators on silicon, germanium and other cubic channels", "design": {"channel": "Si", "host": "Zr", "guest": "Zn", "share": 0.4, "nitrogen": 0}, "what": "one periodic stack of amorphous Zr₀.₆Zn₀.₄O₁.₆ and Si(001), with two interfaces", "formula": "Zn18Zr27O88Si88", "method": "A stack is periodic, with two abrupt interfaces on Si(001), and has no native oxide, interlayer, hydrogen or fixed charge. The insulator has just enough extra anions to take the electrons of the faces' cut bonds. The insulator was melted and quenched between the faces by the learned potential PET-MAD, with every mass set to 25 u, under restraints that keep the channel whole, its back bonds free of anions, the anions apart and the film unpolarised. Then r²SCAN relaxed it for up to about eight steps at one k-point, with the channel's inner planes held, and lined up the two sides by the potentials at their atoms. The insulator's edges are medians over 6 cells of the glass alone, which PET-MAD quenched and r²SCAN relaxed. They are from PBE0 with 1/ε∞ of exact exchange, in one snapshot of PET-MAD's zero-point and 300 K vibrations. The channel's edges are HSE06's at r²SCAN's lattice, with the valence edge raised as spin–orbit coupling raises r²SCAN's. The code is our DFT code, but for the channel's lattice and spin–orbit shift and the glass's ε∞, which are VASP's.", "check_against_measurements": {"summary": "This method failed its check, against internal photoemission from one group on 12 channels and photoemission from seven groups on silicon. Between channels, a change in the insulator's conduction edge over the channel's valence edge was 0.68 eV off (root mean square), where 0.5 was allowed and predicting no change gives 0.70. A change of insulator was 0.69 eV off for electrons, against 0.64, and 0.87 for holes, against 0.92. Without silica, both were about twice as far off as predicting no change. Against internal photoemission, the conduction edges of insulators other than silica lay 0.5 eV too low on silicon, on average, and 0.5 eV too high on germanium. Barriers for holes were 0.7 eV too high on average, and Al₂O₃'s and HfO₂'s on silicon 0.9 to 2.3 eV too high. Nine of the alloy channels weren't compared, SiGe among them. The channel's gap, which the barrier for electrons subtracts, is unchecked, as are the density, the permittivity and the bonds.", "properties": {}}, "caveats": ["The potential feels no long-range field, and it sets where the ions near the interface end up, and so the interface's dipole. Melting eight pairs again in r²SCAN moved their mean barriers by up to 0.7 eV, and the standard errors leave that out.", "A stack has a gap if r²SCAN gives it over 0.3 eV at its one k-point. The others are averaged in, and the mean is unsound if they are the majority.", "By our own rule, a cell is partly crystallised if its cations' strongest Bragg peak is over half a perfect crystal's. Glassy ones have 0.15 to 0.4 of it, and some lie between.", "The hybrid's gaps of these glasses can miss those of real films by about 2 eV either way. Silica's is 9.9 eV against a measured 8.9 (Afanas'ev and Stesmans, 2000)."], "why_null": "On silicon, melts by this potential put the conduction edges of Al₂O₃, AlN and ZrO₂ 0.9 to 1.7 eV below those from internal photoemission, so such melts' barriers are left null where the cations are mostly Al or mostly Zr.", "against_photoemission": "This very pair wasn't compared. In the check's ZrO₂ on Si, the insulator's conduction edge over the channel's valence edge is 0.57 eV below the median of 3 series of measurements (whose values span 1.0 eV), and the barrier for holes is 0.30 eV above the median of 3 series of measurements (whose values span 0.6 eV). This design may miss by another amount.", "this_stack": {"electron_barrier_ev": null, "hole_barrier_ev": null, "r2scan_gap_at_one_k_point_ev": 1.307}, "mean_of_all_stacks": {"electron_barrier_ev": null, "hole_barrier_ev": null, "percent_with_a_gap": 100.0}, "partly_crystallised": false, "strongest_bragg_peak_of_the_cations": 0.323, "mean_atom_of_the_channel_faces": {"bonds_to_insulator_anions": 2.062, "bonds_to_insulator_cations": 0.0, "bonds_along_the_face": 0.0, "share_with_under_four_bonds": 0.0}, "largest_force_left_ev_angstrom": 0.082, "quench_ps": 15.0, "structure_from_learned_potential": {"lattice_angstrom": [[10.88, 0.0, 0.0], [0.0, 10.88, 0.0], [0.0, 0.0, 29.882]], "sites_fractional": [["Si", 0.9805, 0.9864, 0.4554], ["Si", 0.2667, 0.2792, 0.4593], ["Si", 0.0048, 0.5164, 0.4555], ["Si", 0.2726, 0.7886, 0.4554], ["Si", 0.5032, 0.002, 0.459], ["Si", 0.7192, 0.2283, 0.4466], ["Si", 0.4844, 0.4736, 0.4543], ["Si", 0.782, 0.7678, 0.4558], ["Si", 0.1221, 0.3773, 0.412], ["Si", 0.3738, 0.1289, 0.4139], ["Si", 0.1234, 0.8801, 0.4096], ["Si", 0.3755, 0.6293, 0.4145], ["Si", 0.6169, 0.3744, 0.4038], ["Si", 0.8724, 0.1215, 0.4083], ["Si", 0.6293, 0.8756, 0.4135], ["Si", 0.8823, 0.6319, 0.407], ["Si", 0.0013, 0.2501, 0.3653], ["Si", 0.2509, 0.0057, 0.3655], ["Si", 0.0052, 0.7539, 0.3625], ["Si", 0.2499, 0.5031, 0.3666], ["Si", 0.4936, 0.2444, 0.3626], ["Si", 0.747, 0.9971, 0.3639], ["Si", 0.5031, 0.7496, 0.3669], ["Si", 0.7513, 0.5038, 0.364], ["Si", 0.125, 0.125, 0.3186], ["Si", 0.375, 0.375, 0.3186], ["Si", 0.125, 0.625, 0.3186], ["Si", 0.375, 0.875, 0.3186], ["Si", 0.625, 0.125, 0.3186], ["Si", 0.875, 0.375, 0.3186], ["Si", 0.625, 0.625, 0.3186], ["Si", 0.875, 0.875, 0.3186], ["Si", 0.0, 0.0, 0.2731], ["Si", 0.25, 0.25, 0.2731], ["Si", 0.0, 0.5, 0.2731], ["Si", 0.25, 0.75, 0.2731], ["Si", 0.5, 0.0, 0.2731], ["Si", 0.75, 0.25, 0.2731], ["Si", 0.5, 0.5, 0.2731], ["Si", 0.75, 0.75, 0.2731], ["Si", 0.125, 0.375, 0.2275], ["Si", 0.375, 0.125, 0.2275], ["Si", 0.125, 0.875, 0.2275], ["Si", 0.375, 0.625, 0.2275], ["Si", 0.625, 0.375, 0.2275], ["Si", 0.875, 0.125, 0.2275], ["Si", 0.625, 0.875, 0.2275], ["Si", 0.875, 0.625, 0.2275], ["Si", 0.0, 0.25, 0.182], ["Si", 0.25, 0.0, 0.182], ["Si", 0.0, 0.75, 0.182], ["Si", 0.25, 0.5, 0.182], ["Si", 0.5, 0.25, 0.182], ["Si", 0.75, 0.0, 0.182], ["Si", 0.5, 0.75, 0.182], ["Si", 0.75, 0.5, 0.182], ["Si", 0.125, 0.125, 0.1365], ["Si", 0.375, 0.375, 0.1365], ["Si", 0.125, 0.625, 0.1365], ["Si", 0.375, 0.875, 0.1365], ["Si", 0.625, 0.125, 0.1365], ["Si", 0.875, 0.375, 0.1365], ["Si", 0.625, 0.625, 0.1365], ["Si", 0.875, 0.875, 0.1365], ["Si", 0.0006, 0.9967, 0.0907], ["Si", 0.2544, 0.2529, 0.0897], ["Si", 0.9993, 0.4977, 0.0915], ["Si", 0.2548, 0.7519, 0.089], ["Si", 0.4965, 0.0041, 0.0883], ["Si", 0.7515, 0.2499, 0.0901], ["Si", 0.4992, 0.4994, 0.0888], ["Si", 0.7524, 0.7496, 0.0899], ["Si", 0.1288, 0.381, 0.0457], ["Si", 0.379, 0.1382, 0.0395], ["Si", 0.1334, 0.8833, 0.0436], ["Si", 0.3775, 0.6263, 0.0407], ["Si", 0.6307, 0.3772, 0.0434], ["Si", 0.8734, 0.1185, 0.0452], ["Si", 0.6295, 0.8798, 0.0445], ["Si", 0.8762, 0.6175, 0.0446], ["Si", 0.0141, 0.2363, 0.0055], ["Si", 0.2266, 0.039, 0.9954], ["Si", 0.0194, 0.7339, 0.0054], ["Si", 0.2229, 0.5278, 0.9961], ["Si", 0.5317, 0.2456, 0.9926], ["Si", 0.7276, 0.0224, 0.9953], ["Si", 0.5318, 0.7343, 0.9996], ["Si", 0.7355, 0.5136, 0.9942], ["O", 0.3303, 0.8071, 0.8702], ["O", 0.012, 0.468, 0.8958], ["Zn", 0.4005, 0.8942, 0.9193], ["O", 0.7631, 0.8271, 0.586], ["Zn", 0.9107, 0.8656, 0.5483], ["Zn", 0.8962, 0.5745, 0.8626], ["O", 0.0149, 0.7689, 0.6383], ["O", 0.7621, 0.9736, 0.944], ["O", 0.7432, 0.5473, 0.6645], ["O", 0.0433, 0.0611, 0.4954], ["Zr", 0.1213, 0.3888, 0.624], ["Zr", 0.1824, 0.8882, 0.8355], ["O", 0.9623, 0.6915, 0.559], ["Zr", 0.121, 0.3741, 0.7515], ["Zr", 0.194, 0.4398, 0.8862], ["O", 0.5321, 0.8087, 0.7322], ["Zr", 0.8543, 0.0563, 0.7989], ["Zr", 0.8969, 0.8575, 0.906], ["O", 0.5366, 0.58, 0.8776], ["Zn", 0.8137, 0.3633, 0.7934], ["O", 0.0157, 0.1902, 0.8944], ["Zr", 0.3989, 0.6553, 0.6235], ["Zr", 0.6204, 0.1676, 0.5388], ["O", 0.5303, 0.2673, 0.6515], ["Zr", 0.568, 0.9549, 0.7742], ["Zr", 0.1042, 0.182, 0.8366], ["O", 0.2569, 0.7348, 0.5897], ["O", 0.6188, 0.1242, 0.4648], ["O", 0.9893, 0.5307, 0.643], ["Zn", 0.7274, 0.7561, 0.8121], ["Zn", 0.0007, 0.1534, 0.7103], ["O", 0.7677, 0.9018, 0.7681], ["O", 0.5754, 0.4952, 0.4965], ["O", 0.1185, 0.3694, 0.8177], ["O", 0.7333, 0.6442, 0.7615], ["O", 0.9052, 0.4664, 0.4919], ["O", 0.694, 0.3388, 0.5734], ["Zr", 0.7422, 0.4706, 0.5229], ["Zn", 0.1532, 0.6242, 0.7985], ["O", 0.6382, 0.6309, 0.9828], ["O", 0.1844, 0.4797, 0.564], ["O", 0.5571, 0.8194, 0.8221], ["Zn", 0.0213, 0.9461, 0.6359], ["O", 0.6716, 0.3616, 0.7502], ["Zr", 0.4208, 0.6761, 0.8332], ["O", 0.4635, 0.2366, 0.5587], ["O", 0.3796, 0.9808, 0.763], ["O", 0.4597, 0.5571, 0.7762], ["O", 0.1159, 0.1384, 0.9853], ["O", 0.2839, 0.006, 0.9467], ["O", 0.5177, 0.3357, 0.841], ["O", 0.2513, 0.2704, 0.8796], ["O", 0.75, 0.466, 0.9422], ["O", 0.5125, 0.0033, 0.5161], ["O", 0.4827, 0.9843, 0.6036], ["Zr", 0.6705, 0.2032, 0.7053], ["Zr", 0.6665, 0.07, 0.8869], ["Zn", 0.3459, 0.3825, 0.5568], ["O", 0.7426, 0.2804, 0.4976], ["Zr", 0.3937, 0.1476, 0.6176], ["O", 0.7278, 0.5718, 0.58], ["Zr", 0.8546, 0.673, 0.6231], ["O", 0.2657, 0.765, 0.7892], ["Zn", 0.3391, 0.1311, 0.8981], ["O", 0.9298, 0.3067, 0.9693], ["O", 0.511, 0.3194, 0.9453], ["O", 0.8243, 0.9808, 0.8626], ["O", 0.4768, 0.7447, 0.56], ["O", 0.9073, 0.2271, 0.8193], ["O", 0.3314, 0.3437, 0.745], ["Zn", 0.6358, 0.6884, 0.9145], ["O", 0.3842, 0.8886, 0.4686], ["O", 0.0675, 0.3079, 0.6851], ["Zr", 0.1344, 0.6491, 0.5453], ["O", 0.2417, 0.5156, 0.6525], ["O", 0.2727, 0.5615, 0.8456], ["O", 0.5015, 0.5451, 0.6795], ["O", 0.3107, 0.1048, 0.6755], ["O", 0.373, 0.3842, 0.4749], ["Zn", 0.3522, 0.5224, 0.7166], ["O", 0.777, 0.4385, 0.854], ["Zr", 0.3272, 0.1449, 0.7373], ["O", 0.1799, 0.5489, 0.7383], ["Zr", 0.608, 0.4034, 0.8935], ["O", 0.5131, 0.7876, 0.9485], ["O", 0.6569, 0.0775, 0.8171], ["O", 0.8291, 0.1512, 0.7368], ["Zr", 0.3721, 0.8893, 0.5462], ["O", 0.7693, 0.7894, 0.6729], ["O", 0.9904, 0.6528, 0.8177], ["Zn", 0.3487, 0.819, 0.7336], ["O", 0.1221, 0.6371, 0.9856], ["O", 0.0007, 0.2602, 0.5877], ["O", 0.2137, 0.2401, 0.5076], ["O", 0.7193, 0.2387, 0.8982], ["O", 0.0338, 0.0066, 0.8081], ["O", 0.64, 0.0267, 0.6864], ["Zr", 0.121, 0.6629, 0.6788], ["O", 0.0618, 0.8481, 0.8826], ["Zn", 0.8885, 0.8618, 0.7185], ["Zr", 0.1164, 0.1356, 0.5535], ["O", 0.0058, 0.9927, 0.5771], ["O", 0.8826, 0.877, 0.4783], ["O", 0.7842, 0.7225, 0.8783], ["O", 0.7361, 0.6845, 0.4974], ["Zr", 0.6328, 0.6732, 0.7048], ["O", 0.5492, 0.7592, 0.6429], ["O", 0.7173, 0.0852, 0.587], ["O", 0.2444, 0.2591, 0.6013], ["O", 0.0004, 0.7206, 0.7247], ["Zr", 0.6444, 0.921, 0.6316], ["O", 0.7742, 0.3009, 0.6588], ["O", 0.5134, 0.1811, 0.7481], ["O", 0.4629, 0.4933, 0.5934], ["O", 0.2682, 0.033, 0.5708], ["O", 0.9347, 0.4354, 0.7483], ["O", 0.6254, 0.1287, 0.9809], ["Zr", 0.612, 0.4289, 0.6288], ["O", 0.2462, 0.054, 0.8455], ["O", 0.2286, 0.7871, 0.5086], ["O", 0.4914, 0.0405, 0.896], ["O", 0.1488, 0.183, 0.7591], ["O", 0.2938, 0.7376, 0.6816], ["O", 0.1088, 0.601, 0.4789], ["Zn", 0.8318, 0.2238, 0.6021], ["Zr", 0.5043, 0.3724, 0.7779], ["Zn", 0.6451, 0.7223, 0.5511], ["O", 0.2608, 0.4746, 0.9477], ["Zn", 0.8777, 0.4273, 0.6866], ["O", 0.938, 0.7941, 0.966], ["Zr", 0.895, 0.3202, 0.9041], ["Zn", 0.9074, 0.613, 0.7628], ["O", 0.9966, 0.9882, 0.694]]}, "structure_after_r2scan": {"lattice_angstrom": [[10.88, 0.0, 0.0], [0.0, 10.88, 0.0], [0.0, 0.0, 29.882]], "sites_fractional": [["Si", 0.9792, 0.9832, 0.4554], ["Si", 0.2679, 0.2753, 0.4597], ["Si", 0.0049, 0.5151, 0.4562], ["Si", 0.272, 0.7826, 0.4589], ["Si", 0.5057, 0.9999, 0.4589], ["Si", 0.7191, 0.2259, 0.4467], ["Si", 0.4849, 0.471, 0.4552], ["Si", 0.7797, 0.7662, 0.4566], ["Si", 0.1219, 0.3745, 0.4133], ["Si", 0.3742, 0.1262, 0.4146], ["Si", 0.1245, 0.8756, 0.4116], ["Si", 0.3753, 0.6274, 0.416], ["Si", 0.6171, 0.3734, 0.4044], ["Si", 0.8729, 0.1203, 0.4086], ["Si", 0.6289, 0.873, 0.4135], ["Si", 0.8815, 0.6307, 0.4081], ["Si", 0.0015, 0.2496, 0.3652], ["Si", 0.2499, 0.0033, 0.366], ["Si", 0.0047, 0.7527, 0.363], ["Si", 0.2493, 0.5016, 0.367], ["Si", 0.4931, 0.2433, 0.3628], ["Si", 0.7466, 0.9963, 0.3639], ["Si", 0.5013, 0.7481, 0.3668], ["Si", 0.7512, 0.5033, 0.3641], ["Si", 0.125, 0.125, 0.3186], ["Si", 0.375, 0.375, 0.3186], ["Si", 0.125, 0.625, 0.3186], ["Si", 0.375, 0.875, 0.3186], ["Si", 0.625, 0.125, 0.3186], ["Si", 0.875, 0.375, 0.3186], ["Si", 0.625, 0.625, 0.3186], ["Si", 0.875, 0.875, 0.3186], ["Si", 0.0, 0.0, 0.2731], ["Si", 0.25, 0.25, 0.2731], ["Si", 0.0, 0.5, 0.2731], ["Si", 0.25, 0.75, 0.2731], ["Si", 0.5, 0.0, 0.2731], ["Si", 0.75, 0.25, 0.2731], ["Si", 0.5, 0.5, 0.2731], ["Si", 0.75, 0.75, 0.2731], ["Si", 0.125, 0.375, 0.2275], ["Si", 0.375, 0.125, 0.2275], ["Si", 0.125, 0.875, 0.2275], ["Si", 0.375, 0.625, 0.2275], ["Si", 0.625, 0.375, 0.2275], ["Si", 0.875, 0.125, 0.2275], ["Si", 0.625, 0.875, 0.2275], ["Si", 0.875, 0.625, 0.2275], ["Si", 0.0, 0.25, 0.182], ["Si", 0.25, 0.0, 0.182], ["Si", 0.0, 0.75, 0.182], ["Si", 0.25, 0.5, 0.182], ["Si", 0.5, 0.25, 0.182], ["Si", 0.75, 0.0, 0.182], ["Si", 0.5, 0.75, 0.182], ["Si", 0.75, 0.5, 0.182], ["Si", 0.125, 0.125, 0.1365], ["Si", 0.375, 0.375, 0.1365], ["Si", 0.125, 0.625, 0.1365], ["Si", 0.375, 0.875, 0.1365], ["Si", 0.625, 0.125, 0.1365], ["Si", 0.875, 0.375, 0.1365], ["Si", 0.625, 0.625, 0.1365], ["Si", 0.875, 0.875, 0.1365], ["Si", 0.9999, 0.9965, 0.091], ["Si", 0.2524, 0.2534, 0.0898], ["Si", 0.9991, 0.4972, 0.0919], ["Si", 0.2535, 0.7515, 0.0893], ["Si", 0.4958, 0.0045, 0.0889], ["Si", 0.7512, 0.2491, 0.0907], ["Si", 0.4983, 0.4997, 0.0893], ["Si", 0.7519, 0.7486, 0.0903], ["Si", 0.1245, 0.3788, 0.0454], ["Si", 0.3762, 0.1364, 0.0402], ["Si", 0.1303, 0.8807, 0.0441], ["Si", 0.3732, 0.6231, 0.041], ["Si", 0.6282, 0.3752, 0.0445], ["Si", 0.8706, 0.1164, 0.0457], ["Si", 0.6269, 0.878, 0.0455], ["Si", 0.8741, 0.6152, 0.0454], ["Si", 0.01, 0.233, 0.0056], ["Si", 0.2235, 0.0359, 0.9972], ["Si", 0.0163, 0.7312, 0.0064], ["Si", 0.2181, 0.5248, 0.9965], ["Si", 0.5287, 0.243, 0.9946], ["Si", 0.7242, 0.0196, 0.9968], ["Si", 0.5281, 0.7319, 0.0014], ["Si", 0.7318, 0.5112, 0.996], ["O", 0.3267, 0.7971, 0.8718], ["O", 0.0083, 0.4563, 0.8951], ["Zn", 0.3937, 0.887, 0.921], ["O", 0.7564, 0.8182, 0.5879], ["Zn", 0.9035, 0.8557, 0.5487], ["Zn", 0.8926, 0.5667, 0.8633], ["O", 0.0066, 0.7615, 0.6394], ["O", 0.7574, 0.9713, 0.9453], ["O", 0.7439, 0.5348, 0.6652], ["O", 0.0429, 0.0588, 0.4952], ["Zr", 0.1208, 0.3757, 0.6242], ["Zr", 0.1786, 0.8774, 0.8374], ["O", 0.9565, 0.6819, 0.5601], ["Zr", 0.1182, 0.3649, 0.7517], ["Zr", 0.1911, 0.4317, 0.8863], ["O", 0.5326, 0.7938, 0.7333], ["Zr", 0.8508, 0.0471, 0.8005], ["Zr", 0.8928, 0.8512, 0.9073], ["O", 0.5338, 0.5748, 0.8789], ["Zn", 0.8103, 0.356, 0.794], ["O", 0.017, 0.1776, 0.8947], ["Zr", 0.3965, 0.6398, 0.6247], ["Zr", 0.6255, 0.1633, 0.5396], ["O", 0.5313, 0.2543, 0.652], ["Zr", 0.569, 0.9479, 0.7711], ["Zr", 0.1037, 0.1716, 0.837], ["O", 0.2346, 0.7004, 0.5999], ["O", 0.6194, 0.1218, 0.4658], ["O", 0.9894, 0.521, 0.6421], ["Zn", 0.7229, 0.7472, 0.813], ["Zn", 0.9975, 0.1426, 0.7112], ["O", 0.7713, 0.8912, 0.7692], ["O", 0.5745, 0.4933, 0.4981], ["O", 0.1154, 0.358, 0.8178], ["O", 0.7327, 0.6323, 0.7632], ["O", 0.9087, 0.4657, 0.4945], ["O", 0.6981, 0.3311, 0.5741], ["Zr", 0.7428, 0.4659, 0.523], ["Zn", 0.1503, 0.6153, 0.7984], ["O", 0.6362, 0.63, 0.9856], ["O", 0.1775, 0.466, 0.5643], ["O", 0.5534, 0.811, 0.8211], ["Zn", 0.0198, 0.9375, 0.6352], ["O", 0.6681, 0.3511, 0.7514], ["Zr", 0.4186, 0.6692, 0.8342], ["O", 0.4664, 0.2265, 0.5595], ["O", 0.3801, 0.971, 0.762], ["O", 0.4555, 0.5482, 0.7767], ["O", 0.114, 0.1358, 0.9867], ["O", 0.2787, 0.0003, 0.9483], ["O", 0.5165, 0.3297, 0.8418], ["O", 0.2508, 0.2625, 0.879], ["O", 0.7432, 0.4655, 0.9435], ["O", 0.5198, 0.9967, 0.5164], ["O", 0.4822, 0.9744, 0.6052], ["Zr", 0.6679, 0.1942, 0.7069], ["Zr", 0.6605, 0.0626, 0.8874], ["Zn", 0.3396, 0.3673, 0.5536], ["O", 0.7454, 0.277, 0.498], ["Zr", 0.3943, 0.1392, 0.6182], ["O", 0.7204, 0.5641, 0.5808], ["Zr", 0.8507, 0.6628, 0.6235], ["O", 0.2615, 0.7578, 0.7906], ["Zn", 0.3351, 0.1233, 0.8995], ["O", 0.9261, 0.2971, 0.9676], ["O", 0.5079, 0.3145, 0.9467], ["O", 0.8193, 0.9738, 0.8641], ["O", 0.4641, 0.7353, 0.5633], ["O", 0.9001, 0.2192, 0.8226], ["O", 0.3265, 0.3326, 0.7465], ["Zn", 0.6328, 0.6816, 0.9164], ["O", 0.3826, 0.8879, 0.471], ["O", 0.0582, 0.2987, 0.686], ["Zr", 0.1292, 0.6374, 0.5469], ["O", 0.2405, 0.4941, 0.6558], ["O", 0.2694, 0.5535, 0.846], ["O", 0.5024, 0.5304, 0.6806], ["O", 0.3091, 0.0978, 0.6758], ["O", 0.3742, 0.3802, 0.4764], ["Zn", 0.3476, 0.5144, 0.7165], ["O", 0.7743, 0.4298, 0.855], ["Zr", 0.3237, 0.135, 0.7379], ["O", 0.1754, 0.5383, 0.7392], ["Zr", 0.6059, 0.3973, 0.8949], ["O", 0.5081, 0.7818, 0.9499], ["O", 0.6527, 0.0655, 0.8171], ["O", 0.8262, 0.1424, 0.7387], ["Zr", 0.3807, 0.8911, 0.5454], ["O", 0.7656, 0.7774, 0.6746], ["O", 0.9875, 0.6463, 0.8185], ["Zn", 0.3489, 0.8066, 0.7356], ["O", 0.1182, 0.6348, 0.9857], ["O", 0.0004, 0.2456, 0.5894], ["O", 0.2189, 0.2353, 0.5091], ["O", 0.7143, 0.2311, 0.8993], ["O", 0.0293, 0.9974, 0.8104], ["O", 0.6344, 0.0118, 0.6922], ["Zr", 0.1221, 0.6521, 0.6757], ["O", 0.0587, 0.8389, 0.8848], ["Zn", 0.8884, 0.8488, 0.7185], ["Zr", 0.1156, 0.1259, 0.5535], ["O", 0.0063, 0.9809, 0.576], ["O", 0.8798, 0.876, 0.4792], ["O", 0.7804, 0.7158, 0.8797], ["O", 0.7327, 0.6857, 0.4991], ["Zr", 0.6319, 0.6582, 0.7064], ["O", 0.5464, 0.7478, 0.6447], ["O", 0.7157, 0.0777, 0.5892], ["O", 0.2445, 0.248, 0.6019], ["O", 0.0033, 0.7086, 0.7236], ["Zr", 0.6412, 0.9082, 0.6348], ["O", 0.7721, 0.2901, 0.6604], ["O", 0.5099, 0.1725, 0.7492], ["O", 0.4595, 0.4793, 0.5946], ["O", 0.2682, 0.0231, 0.5713], ["O", 0.9319, 0.4262, 0.7497], ["O", 0.6222, 0.1263, 0.9838], ["Zr", 0.6113, 0.4185, 0.629], ["O", 0.2443, 0.0433, 0.8463], ["O", 0.2367, 0.7757, 0.5135], ["O", 0.4872, 0.0324, 0.898], ["O", 0.1436, 0.1712, 0.7592], ["O", 0.299, 0.7152, 0.6853], ["O", 0.1095, 0.6006, 0.4796], ["Zn", 0.8319, 0.213, 0.6041], ["Zr", 0.5, 0.3645, 0.7788], ["Zn", 0.6347, 0.7125, 0.5523], ["O", 0.255, 0.4696, 0.9479], ["Zn", 0.8808, 0.4144, 0.6869], ["O", 0.9316, 0.7923, 0.9679], ["Zr", 0.8931, 0.3066, 0.9021], ["Zn", 0.9087, 0.6051, 0.7626], ["O", 0.9903, 0.9793, 0.6934]]}, "definitions": "The barrier for holes is the channel's valence edge less the insulator's, and that for electrons is the insulator's conduction edge less the channel's. By our own rule, the glass's valence edge passes over one filled level for every 20 anions, which in oxides usually puts it 0.2 to 0.7 eV under the highest, and with nitrogen can put it further. Its conduction edge passes over up to as many empty levels that are spread over fewer than ten atoms.", "run_times": ["r²SCAN and HSE06 on the channel's crystal in our DFT code (8 atoms): 26 s on 16 vCPUs (Intel Xeon).", "melt, quench and vibrations of the glass with PET-MAD, 6 runs (109 atoms): 2,096 to 2,521 s each on 4 vCPUs (AMD EPYC).", "r²SCAN relaxation of the glass in our DFT code, 6 runs (109 atoms): 171 to 1,187 s each on 16 vCPUs (AMD EPYC, Intel Xeon).", "levels of the glass in our DFT code, once with HSE06 and twice with dielectric-dependent PBE0, 6 runs (109 atoms): 314 to 492 s each on 16 vCPUs (AMD EPYC, Intel Xeon).", "melt and quench of the insulator on the channel with PET-MAD, 10 runs (221 atoms): 831 to 1,867 s each on 16 vCPUs (AMD EPYC, Intel Xeon).", "r²SCAN relaxation of the stack in our DFT code, 10 runs (221 atoms): 110 to 210 s each on 16 vCPUs (AMD EPYC, Intel Xeon)."]}